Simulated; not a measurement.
{"formula": "BeAl6O10", "space_group": "P2_1/c", "property": "relaxed structure and ground state", "method": {"name": "r²SCAN+D3", "program": "dft", "in_general": "The crystal is relaxed with density functional theory in a plane-wave PAW code, using r²SCAN+D3, with spin. That is r²SCAN, a meta-GGA functional, with the D3(BJ) correction for dispersion forces. DFT starts from a learned potential's guess (PET-MAD or PET-OMat) where that lies near the starting structure, and from the starting structure too where the guess goes far. A few collinear magnetic orders are tried wherever a moment survives, and the relaxation keeps the starting symmetry unless such an order lowers it. All this is at 0 K, for perfectly ordered crystals, without zero-point energy, spin–orbit coupling or a Hubbard U. D3 adds an attraction between pairs of atoms, whose strength goes by their elements and their numbers of neighbours. It is used with Becke–Johnson damping and without its three-body term. D4 has one, but its pair terms differ too, since they depend on charges and have other fitted numbers. In the binding between layers, chains or molecules, that difference outweighed the triples in about half of 38 crystals that we compared. For some elements the pairs' strength can change abruptly with the number of neighbours, which put steps of up to 75 meV per atom in the energies of their measured crystals as we scaled the cells. Such steps turned up with Cr, Mn, Fe, Co, Ni, Ge, Mo, Tc, Ru, Pd, In, Sn, W, Re, Tl and Pb, though seldom with some of them."}, "values": {"volume_Å3_per_atom": 8.58, "density_g_per_cm3": 3.77, "formation_energy_eV_per_atom": -3.309, "band_gap_eV": 6.48, "least_direct_gap_eV": 6.48, "magnetic_order": "none"}, "structure": {"cell": {"a": 8.896, "b": 13.777, "c": 9.524, "beta": 90.03}, "sites": [["Be", "4e", 0.1559, 0.1443, 0.1255], ["Be", "4e", 0.3441, 0.6453, 0.3724], ["Al", "4e", 0.0582, 0.1491, 0.4592], ["Al", "4e", 0.1229, 0.6407, 0.5448], ["Al", "4e", 0.1293, 0.5411, 0.2801], ["Al", "4e", 0.1301, 0.7483, 0.294], ["Al", "4e", 0.1401, 0.5421, 0.8068], ["Al", "4e", 0.1453, 0.1558, 0.7906], ["Al", "4e", 0.354, 0.6552, 0.0391], ["Al", "4e", 0.3654, 0.0398, 0.0302], ["Al", "4e", 0.3658, 0.0426, 0.5581], ["Al", "4e", 0.37, 0.2484, 0.0453], ["Al", "4e", 0.3766, 0.1405, 0.2948], ["Al", "4e", 0.4435, 0.6488, 0.7059], ["O", "4e", 0.0006, 0.0588, 0.8526], ["O", "4e", 0.0048, 0.7434, 0.6307], ["O", "4e", 0.0071, 0.0494, 0.3628], ["O", "4e", 0.0087, 0.6555, 0.8684], ["O", "4e", 0.0194, 0.6464, 0.3762], ["O", "4e", 0.2417, 0.6488, 0.7107], ["O", "4e", 0.2455, 0.0559, 0.7098], ["O", "4e", 0.2448, 0.15, 0.9705], ["O", "4e", 0.2442, 0.2378, 0.2058], ["O", "4e", 0.2487, 0.5557, 0.4473], ["O", "4e", 0.2485, 0.0535, 0.1997], ["O", "4e", 0.2537, 0.651, 0.2183], ["O", "4e", 0.2552, 0.7384, 0.4545], ["O", "4e", 0.2584, 0.5521, 0.9608], ["O", "4e", 0.2599, 0.1498, 0.4609], ["O", "4e", 0.4803, 0.1484, 0.1279], ["O", "4e", 0.4922, 0.1534, 0.6197], ["O", "4e", 0.4939, 0.5494, 0.6088], ["O", "4e", 0.4952, 0.2432, 0.3826], ["O", "4e", 0.4976, 0.559, 0.1054]], "relaxed_in": "r²SCAN+D3", "starting_structure": "a measured one from the Crystallography Open Database", "before_relaxation": {"space_group": "P2_1/c", "cell": {"a": 8.924, "b": 13.812, "c": 9.548, "beta": 90.03}, "sites": [["Be", "4e", 0.1557, 0.1441, 0.1254], ["Be", "4e", 0.3444, 0.645, 0.3722], ["Al", "4e", 0.0586, 0.1494, 0.4588], ["Al", "4e", 0.1229, 0.6407, 0.5451], ["Al", "4e", 0.1289, 0.5412, 0.2797], ["Al", "4e", 0.1301, 0.7484, 0.2944], ["Al", "4e", 0.1405, 0.542, 0.8074], ["Al", "4e", 0.1456, 0.1559, 0.7904], ["Al", "4e", 0.3535, 0.6554, 0.0389], ["Al", "4e", 0.3653, 0.0397, 0.0301], ["Al", "4e", 0.3657, 0.0426, 0.5586], ["Al", "4e", 0.3702, 0.2484, 0.0456], ["Al", "4e", 0.3768, 0.1405, 0.2951], ["Al", "4e", 0.4433, 0.6489, 0.7055], ["O", "4e", 0.0005, 0.059, 0.852], ["O", "4e", 0.0046, 0.7432, 0.6312], ["O", "4e", 0.008, 0.0497, 0.3624], ["O", "4e", 0.0087, 0.6556, 0.8692], ["O", "4e", 0.02, 0.6464, 0.3767], ["O", "4e", 0.2416, 0.6487, 0.7108], ["O", "4e", 0.245, 0.0557, 0.7097], ["O", "4e", 0.2454, 0.1501, 0.9704], ["O", "4e", 0.2447, 0.2379, 0.206], ["O", "4e", 0.2482, 0.5555, 0.4472], ["O", "4e", 0.2492, 0.0535, 0.1999], ["O", "4e", 0.2531, 0.651, 0.2179], ["O", "4e", 0.2548, 0.7387, 0.4546], ["O", "4e", 0.259, 0.552, 0.961], ["O", "4e", 0.2604, 0.1498, 0.461], ["O", "4e", 0.4797, 0.1485, 0.1285], ["O", "4e", 0.4919, 0.1533, 0.6204], ["O", "4e", 0.4936, 0.5497, 0.608], ["O", "4e", 0.4957, 0.2431, 0.3832], ["O", "4e", 0.4972, 0.5592, 0.1052]]}}, "measured": ["The calculation began from the structure of COD 1531069 (Alimpiev et al., Journal of Crystal Growth, 2002)."], "notes_on_the_results": {"notes": ["Relaxed BeAl₆O₁₀: space group P2_1/c, 136 atoms in the primitive cell, 8.58 Å³ per atom, 3.77 g/cm³", "Neighbours: Be1 and Be2 have 4 O at 1.56 to 1.70 Å [BeO₄ tetrahedron, angles 97 to 122°]. Al1 and Al12 have 4 O at 1.71 to 1.80 Å [AlO₄ tetrahedron, angles 106 to 117°]. Al2, Al3, Al4, Al8, Al10 and Al11 have 6 O at 1.82 to 2.04 Å [AlO₆ octahedron, uneven bonds, angles 79 to 104°]. Al5, Al6, Al7 and Al9 have 6 O at 1.81 to 2.04 Å [AlO₆ octahedron, uneven bonds, angles 77 to 105°]. O1, O2, O4, O17, O19 and O20 have 4 Al at 1.75 to 2.04 Å. O3 and O18 have 3 Al at 1.71 to 1.84 Å. O5, O8, O9, O10, O11, O12, O13 and O16 have 1 Be at 1.56 to 1.70 Å and 3 Al at 1.84 to 2.04 Å. O6 and O15 have 4 Al at 1.79 to 1.98 Å. O7 and O14 have 3 Al at 1.81 to 1.86 Å. The shortest Be–Al distance is 2.49 Å and Al–Al 2.70 Å.", "Formation energy: −3.309 eV per atom, from hcp Be (space group P6_3/mmc), fcc Al (space group Fm-3m) and O₂ molecules.", "Magnetism: no moments survive from a start with parallel spins.", "Band gap (r²SCAN+D3): 6.48 eV, direct, at Γ."]}, "run_times": {"this_calculation": ["The learned potential PET-MAD, first guess at the structure, which DFT may not use (136 atoms): 37 s on 4 vCPUs (AMD EPYC).", "r²SCAN+D3 single point, 2 runs (136 atoms): 58 s (8 k-points, spin-polarised) and 1.9 min (36 k-points) on 16 vCPUs (Intel Xeon).", "r²SCAN+D3 relaxation (136 atoms, 8 k-points, 5 steps): 41 s on 16 vCPUs (Intel Xeon).", "r²SCAN+D3 single point with band energies, 2 runs (136 atoms, 8 k-points): 46 s (bands at 16 k-points) and 1.7 min (bands at 54 k-points) on 16 vCPUs (Intel Xeon).", "s-dftd3, D3 dispersion energies at several volumes (136 atoms): 1 s on 4 vCPUs (AMD EPYC).", "Together these used 99 vCPU-minutes."]}}